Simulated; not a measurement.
{"formula": "Ti2Fe21B6", "space_group": "Fm-3m", "property": "relaxed structure and formation energy", "method": {"name": "r²SCAN", "program": "dft", "known_error": "On magnetic metals in our tests, it missed measured formation enthalpies by 0.08 eV per atom and volumes by 2% on average. Its competing phases and elements may have used any of our builds. Put on one zero, their energies agreed within 0.13 meV per atom in nine of ten, but about one magnetic run in fifty ended in another state."}, "notes": ["A learned potential took the relaxation's first steps, and DFT finished it. No distortion of lower symmetry was looked for, except any that an order of spins or orbitals brings, so the crystal may be unstable against one.", "The hull is built from a list of measured and predicted phases of these elements, in the same method. Most of those were relaxed by a learned potential and then loosely by DFT, which in a few left the potential's cell as it was.", "In our tests the cohesive energies of 22 transition metals missed by 0.4 eV per atom on average, and a compound carries its elements' errors in proportion.", "The states at the Fermi level are averaged over about 0.1 eV.", "A label such as Fe1 counts that element's sites, in the structure's order.", "The formation energy is relative to ω-Ti (lower in r²SCAN than its usual form), ferromagnetic bcc Fe and α-rhombohedral B.", "Our list of phases has no other structure of this formula, so none was compared.", "r²SCAN puts the magnetic metals Cr, Fe and Co too low in energy beside many of their compounds, so one that has been made can seem unstable, most of all where that element is among its competing phases. In our tests, the formation energies of CoSb, Co₂P, Zr₂Co, HfCo₂, FeGe, FeSi and Cr₃Si lay about 0.1 to 0.2 eV per atom above measured ones, but those of Pt's alloys with Cr or Fe (CrPt₃, FePt, FePt₃ and Fe₃Pt) lay about as far below.", "r²SCAN can give a metal moments that are too large, or that the real one lacks, and can choose the wrong order."], "values": {"formation_energy_eV_per_atom": -0.206, "energy_above_hull_meV_per_atom": 75, "cohesive_energy_eV_per_atom": 5.19, "band_gap_eV": 0.0, "states_at_fermi_level_per_eV_per_atom": 0.63, "unenhanced_sommerfeld_coefficient_mJ_per_K2_per_mol_of_atoms": 1.48, "density_g_per_cm3": 7.2, "volume_Å3_per_atom": 10.6, "magnetic_order": "ferrimagnetic", "kind_of_order_is_decided_in_this_method": true, "net_moment_μB_per_formula_unit": 48.2, "dimensions_of_bonding": 3, "is_polar": false, "nearest_neighbours_Å": {"Fe–B": 2.12, "Fe–Fe": 2.36, "Ti–Fe": 2.49}, "neighbours": {"Ti": "16 Fe (4 at 2.49 and 12 at 2.93 Å)", "Fe1": "12 Fe at 2.61 Å", "Fe2": "3 B at 2.12 Å, 9 Fe (3 at 2.48 and 6 at 2.66 Å) and 1 Ti at 2.49 Å", "Fe3": "2 B at 2.14 Å (151° apart), 10 Fe (1 at 2.36, 5 at 2.61 and 4 at 2.66 Å) and 2 Ti at 2.93 Å", "B": "8 Fe (4 at 2.12 and 4 at 2.14 Å) [BFe₈ square antiprism]"}, "lowest_mixture_of_other_formulas": [{"formula": "Fe", "share_of_atoms": 0.586}, {"formula": "Fe2B", "space_group": "I4/mcm", "share_of_atoms": 0.207, "formation_energy_eV_per_atom": -0.243, "structure_is_from": "the Materials Project"}, {"formula": "TiB2", "space_group": "P6/mmm", "share_of_atoms": 0.207, "formation_energy_eV_per_atom": -1.115, "structure_is_from": "the Materials Project"}], "energy_above_that_mixture_meV_per_atom": 75}, "structure": {"cell": {"a": 10.712}, "sites": [["Ti", "8c", 0.25, 0.25, 0.25], ["Fe", "4a", 0, 0, 0], ["Fe", "32f", 0.3843, 0.3843, 0.3843], ["Fe", "48h", 0, 0.1721, 0.1721], ["B", "24e", 0.2733, 0, 0]], "relaxed_in": "r²SCAN", "before_relaxation": {"source": "a calculated one from the Alexandria database", "space_group": "Fm-3m", "cell": {"a": 10.634}, "sites": [["Ti", "8c", 0.25, 0.25, 0.25], ["Fe", "4a", 0, 0, 0], ["Fe", "32f", 0.3832, 0.3832, 0.3832], ["Fe", "48h", 0, 0.1711, 0.1711], ["B", "24e", 0.2747, 0, 0]]}}, "run_times": {"relaxation_and_ground_state": ["The learned potential PET-OMat, first guess at the structure, which DFT may not use (29 atoms): 11 s on 4 vCPUs (AMD EPYC).", "r²SCAN single point (29 atoms, 3×3×3 k-mesh, spin-polarised): 55 s on 4 vCPUs (Intel Xeon).", "r²SCAN single point, 3 runs (29 atoms, spin-polarised, light settings): from 13 s to 17 s (both of those: 5×5×5 k-mesh) on 16 vCPUs (AMD EPYC), summing to 47 s.", "r²SCAN relaxation, 4 runs (29 atoms, 5×5×5 k-mesh, spin-polarised): from 19 s (6 steps) to 3.7 min (11 steps) on 16 vCPUs, summing to 7.8 min.", "r²SCAN single point (29 atoms, 6×6×6 k-mesh, light settings): 18 s on 4 vCPUs (Intel Xeon).", "r²SCAN single point, 14 runs (spin-polarised): from 6 s to 46 s (both of those: 29 atoms, 5×5×5 k-mesh, light settings) on 16 vCPUs, summing to 4.5 min.", "r²SCAN single point with band energies (29 atoms, 7×7×7 k-mesh, bands at 47 k-points, spin-polarised): 18 s on 16 vCPUs (AMD EPYC).", "Together these used 3.7 vCPU-hours."]}}